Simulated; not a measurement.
{"formula": "Ti5Zn2In", "space_group": "I4/mmm", "property": "Bader charges", "method": {"name": "r²SCAN, with Bader's analysis of the density", "program": "our DFT code", "known_error": "In our tests on over 100 crystals, our DFT code's and VASP's mean charges of an element differed by 0.01 e in the median, and by about 0.3 e at most, in perchlorates, where our DFT code's match a calculation with all the electrons."}, "notes": ["Sites are numbered by element in the order of the structure's list, and are given only where an element's atoms differ by 0.05 e or more.", "A Bader charge is not an oxidation state: in a salt it's usually smaller, and in an alloy it also counts how the atoms share the space.", "Our own script averages the atoms' charges, and gives any maximum of the density on a bond between two like atoms of a non-metal or metalloid to those atoms.", "Electrons between the atoms, as in an electride, count as an atom's unless the density has a maximum there.", "The remaining notes are on the crystal's structure and ground state.", "r²SCAN can give a metal moments that are too large, or that the real one lacks, and can choose the wrong order."], "caution": "The crystal's structure or ground state is in some doubt; see the notes after the results.", "values": {"mean_charges_e": {"Ti": 0.73, "Zn": -1.07, "In": -1.53}, "charges_of_unlike_sites_e": {"Ti1": 0.56, "Ti2": 0.78}, "mean_basin_volumes_Å3": {"Ti": 14.0, "Zn": 19.2, "In": 26.5}}, "structure": {"cell": {"a": 4.065, "c": 16.299}, "sites": [["Ti", "2a", 0, 0, 0], ["Ti", "8g", 0, 0.5, 0.1338], ["Zn", "4e", 0, 0, 0.2507], ["In", "2b", 0, 0, 0.5]], "relaxed_in": "r²SCAN", "starting_structure": "a calculated one from the Alexandria database"}, "ground_state": {"method": "r²SCAN", "program": "our DFT code", "energy_above_hull_meV_per_atom": 15, "magnetic_order": "antiferromagnetic", "kind_of_order_is_decided_in_this_method": false}, "notes_on_the_results": {"notes": ["The remaining notes are on the crystal's structure and ground state.", "The magnetic order is undecided, since the lowest states are too close to rank with confidence."]}, "run_times": {"this_property": ["Our DFT code, r²SCAN single point with Bader charges (16 atoms, 392 k-points, spin-polarised): 38 s on 16 vCPUs (AMD EPYC)."]}}